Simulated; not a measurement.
{"formula": "Ti2Ni9As", "space_group": "P4/mmm", "property": "electric field gradients and quadrupole couplings", "method": {"name": "r²SCAN", "program": "our DFT code", "known_error": "In our tests on 74 crystals, 83 quadrupole couplings of various elements lay typically 10% from the measured ones, and within 25% four times in five, though small ones can be far off."}, "notes": ["The gradients are for atoms at rest. Vzz is the tensor's principal value of largest size. A coupling is the size of eQVzz/h, for the isotope's tabulated quadrupole moment Q (Stone, IAEA, INDC(NDS)-0833, 2021). A site's number counts its element's sites in the structure's order.", "The gradient at Ni1, Ni2, Ni3 and Ni4 is less sure than the known error says. In our repeats of gradients over 0.3 × 10²¹ V/m² that passed our other checks, our DFT code's and VASP's sizes differed by over a quarter at 17 of 48 sites of Ni and 12 of 44 of Ir, against 4% of all others."], "caution": "Some of these results are doubtful; see the notes after them.", "values": {"sites": {"Ti": {"Vzz_1e21_V_per_m2": 0.24, "asymmetry": 0.0, "isotope": "49Ti", "quadrupole_coupling_size_MHz": 1.42, "highest_NQR_line_MHz": 0.305}, "Ni1": {"Vzz_1e21_V_per_m2": -4.96, "asymmetry": 0.0, "isotope": "61Ni", "quadrupole_coupling_size_MHz": 19.4, "highest_NQR_line_MHz": 9.71}, "Ni2": {"Vzz_1e21_V_per_m2": -3.49, "asymmetry": 0.4, "isotope": "61Ni", "quadrupole_coupling_size_MHz": 13.7, "highest_NQR_line_MHz": 7.01}, "Ni3": {"Vzz_1e21_V_per_m2": -4.05, "asymmetry": 0.0, "isotope": "61Ni", "quadrupole_coupling_size_MHz": 15.9, "highest_NQR_line_MHz": 7.94}, "Ni4": {"Vzz_1e21_V_per_m2": -4.62, "asymmetry": 0.5, "isotope": "61Ni", "quadrupole_coupling_size_MHz": 18.1, "highest_NQR_line_MHz": 9.42}, "As": {"Vzz_1e21_V_per_m2": 2.94, "asymmetry": 0.0, "Vzz_axis": "along c", "isotope": "75As", "quadrupole_coupling_size_MHz": 22.1, "highest_NQR_line_MHz": 11.1}}}, "structure": {"cell": {"a": 3.562, "c": 10.706}, "sites": [["Ti", "2g", 0, 0, 0.3339], ["Ni", "1c", 0.5, 0.5, 0], ["Ni", "2e", 0, 0.5, 0.5], ["Ni", "2h", 0.5, 0.5, 0.3321], ["Ni", "4i", 0, 0.5, 0.1663], ["As", "1a", 0, 0, 0]], "relaxed_in": "r²SCAN", "starting_structure": "a calculated one from the Alexandria database"}, "ground_state": {"method": "r²SCAN", "program": "our DFT code", "energy_above_hull_meV_per_atom": 26, "magnetic_order": "none"}, "notes_on_the_results": {"notes": ["By Löwdin's projections, As's p orbital along the axis of Vzz holds 1.27 electrons, and the two across it 1.29 each on average. These counts move charge from anions to cations, so they compare only between sites with like neighbours, and to about 0.03 electron. In our tests an imbalance of under 0.2 electron followed the gradient poorly.", "At Ti, Ni1, Ni2, Ni3 and Ni4, a coarser mesh of k-points may change the gradient by up to a quarter, or by 0.04 × 10²¹ V/m² where it is small."]}, "run_times": {"this_property": ["Our DFT code, r²SCAN single point with electric field gradients (12 atoms, 1,296 k-points): 18 s on 16 vCPUs (AMD EPYC).", "Our DFT code, r²SCAN single point with electric field gradients (12 atoms, 726 k-points): 46 s on 4 vCPUs (AMD EPYC).", "Our DFT code, r²SCAN single point (12 atoms, 726 k-points): 62 s on 4 vCPUs (AMD EPYC).", "Together these used 12 vCPU-minutes."]}}